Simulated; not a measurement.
{"formula": "RbMnBrCl2", "space_group": "R-3m", "property": "Bader charges", "method": {"name": "r²SCAN+U+rVV10 (U = 1.7 eV on Mn), with Bader's analysis of the density", "program": "our DFT code", "known_error": "In our tests on over 100 crystals, our DFT code's and VASP's mean charges of an element differed by 0.01 e in the median, and by about 0.3 e at most, in perchlorates, where our DFT code's match a calculation with all the electrons."}, "notes": ["A Bader charge is not an oxidation state: in a salt it's usually smaller, and in an alloy it also counts how the atoms share the space.", "Our own script averages the atoms' charges, and gives any maximum of the density on a bond between two like atoms of a non-metal or metalloid to those atoms.", "The remaining notes are on the crystal's structure and ground state.", "In our tests on five chlorides and bromides, the gap in r²SCAN with a U was up to 1.5 eV too narrow.", "r²SCAN+U+rVV10 can choose the wrong magnetic order, or give one to a crystal that really has none."], "structure": {"cell": {"a": 7.254, "c": 27.712}, "sites": [["Rb", "3a", 0, 0, 0], ["Rb", "6c", 0, 0, 0.2194], ["Mn", "3b", 0, 0, 0.5], ["Mn", "6c", 0, 0, 0.3902], ["Br", "9e", 0.5, 0, 0], ["Cl", "18h", 0.1612, 0.8388, 0.5549]], "relaxed_in": "r²SCAN+U+rVV10 (U = 1.7 eV on Mn)", "starting_structure": "a calculated one, made by putting other elements into a structure from the Materials Project or the Crystallography Open Database and relaxing it with the learned potential PET-OMat"}, "values": {"mean_charges_e": {"Rb": 0.89, "Mn": 1.4, "Br": -0.74, "Cl": -0.77}, "mean_basin_volumes_Å3": {"Rb": 29.7, "Mn": 11.1, "Br": 35.3, "Cl": 32.1}}, "ground_state": {"method": "r²SCAN+U+rVV10", "program": "our DFT code", "energy_above_hull_meV_per_atom": 23, "magnetic_order": "antiferromagnetic"}, "run_times": {"this_property": ["Our DFT code, r²SCAN+U+rVV10 single point with Bader charges (30 atoms, 50 k-points, spin-polarised): 34 s on 16 vCPUs (AMD EPYC)."]}}